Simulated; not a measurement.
{"formula": "GdCd", "space_group": "Pm-3m", "property": "surface energy and work function", "of": {"face": "(1 1 1)", "termination": "half a plane of Cd, with Gd at 1.08 Å beneath it as cut"}, "method": {"name": "r²SCAN on a slab", "program": "dft", "known_error": "In our r²SCAN tests on four faces of Fe and Ni, work functions were 0.25 to 1.0 eV too low, and Fe's mean surface energy matched measurement; other magnets' are untested."}, "notes": ["The slab was started in the crystal's magnetic order, and no other was tried at the face.", "The surface stress is rough: in our test on one face of a metal, it went from 0.8 to 1.9 N/m with the mesh and the thickness.", "The moments are sizes, for each element's outermost atoms, however deep those lie. Each is within a sphere whose radius is about 0.4 of its atom's shortest bond, so a change in that bond at the face changes the value by that alone.", "The cut leaves half of one plane on each side, and a face that ends in a whole plane can have very different values.", "The cut breaks 24.5 Gd–Cd (3.25 Å), 12.3 Cd–Cd (3.76 Å) and 12.3 Gd–Gd (3.76 Å) bonds per nm², for the two new faces together.", "The slab is bare and stoichiometric. A learned potential (PET-OMat, with Tb for Gd) chose its cut and starting positions, from which r²SCAN relaxed it. A reconstruction may have been missed, and no other thickness was tried.", "The remaining notes are on the crystal's structure and ground state.", "r²SCAN can choose the wrong magnetic order in a metal."], "structure": {"cell": {"a": 3.758}, "sites": [["Gd", "1a", 0, 0, 0], ["Cd", "1b", 0.5, 0.5, 0.5]], "relaxed_in": "r²SCAN", "starting_structure": "a calculated one from the Materials Project", "slab": {"atoms": 28, "thickness_A": 15.2, "surface_cell": {"a": 5.31, "b": 9.2, "gamma": 90.0}}}, "values": {"surface_energy_J_per_m2": 1.09, "work_function_eV": 3.32, "tensile_surface_stress_averaged_over_directions_N_per_m": 0.9, "outer_atoms_move_out_from_slab_middle_A": {"Cd": -0.25}, "moment_within_spheres_of_topmost_atoms_μB": {"Gd": 7.43}, "their_moment_within_spheres_in_the_crystal_μB": {"Gd": 7.39}}, "ground_state": {"method": "r²SCAN", "program": "dft", "energy_above_hull_meV_per_atom": 0, "magnetic_order": "ferromagnetic"}, "notes_on_the_results": {"notes": ["Another cut of this face gives 1.11 J/m², as the mean of its two sides."]}, "run_times": {"this_property": ["The learned potential PET-OMat, first guess at the structure, which DFT may not use (2 atoms): 9 s on 4 vCPUs (AMD EPYC).", "The learned potential PET-OMat, screening and relaxations of candidate slabs, 3 runs (at most 96 atoms): from 25 s (1 face) to 43 s (8 faces) on 16 vCPUs, summing to 94 s.", "r²SCAN relaxation in a fixed cell (12 atoms, 70 k-points, spin-polarised, cell with vacuum, 4 steps): 92 s on 4 vCPUs (AMD EPYC).", "r²SCAN single point, 3 runs (spin-polarised): from 13 s (2 atoms, 4,050 k-points) to 4.9 min (12 atoms, 165 k-points, cell with vacuum) on 4 vCPUs, summing to 5.9 min.", "r²SCAN relaxation in a fixed cell, 3 runs (spin-polarised, cell with vacuum, 4 steps): from 25 s (8 atoms, 100 k-points) to 1.9 min (28 atoms, 28 k-points) on 16 vCPUs (AMD EPYC), summing to 2.9 min.", "r²SCAN single point, 3 runs (spin-polarised): from 50 s (2 atoms, 3,630 k-points) to 2.6 min (4 atoms, 1,980 k-points) on 4 vCPUs (AMD EPYC), summing to 4.8 min.", "r²SCAN single point, 2 runs (spin-polarised, cell with vacuum): 38 s (14 atoms, 121 k-points) and 2.6 min (28 atoms, 66 k-points) on 16 vCPUs.", "Together these used 2.9 vCPU-hours.", "These runs were for 4 cuts of its faces together."]}}